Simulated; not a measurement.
{"formula": "BaO", "space_group": "P6_3/mmc", "property": "self-trapping of a carrier as a small polaron", "of": {"carrier": "electron"}, "method": {"name": "r²SCAN supercell at one k-point, searched from several distortions in PBEsol, with the carrier's self-interaction avoided by taking its energy from an orbital of the distorted, neutral cell and its forces from a run with a twentieth of it", "program": "VASP 6.6.1, with our DFT code for the permittivities", "known_error": "In 34 cases in oxides and halides, of which only three were free holes, it agreed with measurement on whether a carrier traps itself."}, "notes": ["A starting distortion around a single atom was calculated for Ba, and for no other element.", "The remaining notes are on the crystal's structure and ground state.", "A real form can lie above another if it is made at high pressure or temperature. DFT can also misrank two forms, as r²SCAN puts rutile above anatase, and hcp Co above bcc.", "The gap in r²SCAN is typically 20 to 30% too narrow, by our tests."], "values": {"trapping_energy_eV": 0.0}, "structure": {"cell": {"a": 3.787, "c": 6.616}, "sites": [["Ba", "2c", "1/3", "2/3", 0.25], ["O", "2a", 0, 0, 0]], "relaxed_in": "r²SCAN", "starting_structure": "a calculated one from the Materials Project"}, "ground_state": {"method": "r²SCAN", "program": "our DFT code", "energy_above_hull_meV_per_atom": 15, "magnetic_order": "none"}, "notes_on_the_results": {"notes": ["The supercell has 48 atoms, and its images lie 10.1 Å apart. In that cell, at one mean-value k-point, away from Γ, VASP relaxed two starting distortions with PBEsol, in which none bound the electron, and then the likeliest of them with r²SCAN. In r²SCAN, at that k-point, the undistorted cell's lowest empty orbital is 95% on Ba, counting only what lies within spheres about the atoms, which would miss much of it if it is s-like.", "No self-trapped electron was found. From the likeliest starting structure it spread too far to count as localised in both functionals, even when the forces that it exerts on the atoms were artificially increased. So the trapping energy is given as 0. A large polaron, wider than the cell, isn't ruled out.", "The remaining notes are on the crystal's structure and ground state.", "The crystal lies 15 meV per atom above another structure of this formula, a measured one (COD 9008599) in space group Fm-3m."]}, "run_times": {"this_property": ["Our DFT code, r²SCAN single point (4 atoms, 144 k-points): 4 s on 4 vCPUs (Intel Xeon).", "Our DFT code, r²SCAN DFPT Γ-point phonons, permittivity and Born charges with their ground state (4 atoms, 196 k-points, 196-point k-mesh for the density and further k-points of its own for the field's response): 15 s on 4 vCPUs (Intel Xeon 6975P-C).", "pydefect, finite-size charge corrections: 3 s on 4 vCPUs (AMD EPYC)."]}}